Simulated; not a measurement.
{"formula": "Rb2PtCl2F4", "space_group": "I4/mmm", "property": "refractive index and optical absorption", "method": {"name": "r²SCAN by independent particles, moved to HSE06's gap, without excitons, local fields, phonons or spin–orbit coupling", "program": "dft", "known_error": "In our tests on 54 crystals with direct gaps over 1.2 eV, it missed the refractive index measured below the gap by 3% on average, while Abbe numbers were about a quarter too high, and absorption near the edge was often only half the measured."}, "notes": ["If p, d or f levels of Pt form a band edge, spin–orbit coupling mixes them, which can brighten a weak or forbidden transition, though not one that parity forbids, and can shrink the spread between polarisations.", "If this gap lies between the filled and the empty d levels of Pt, excitations within that shell can absorb light far below it.", "The onsets share the error of HSE06's gap. We have no test on such crystals, and in our tests on nine compounds of Pd, Pt or Ir without moments, none an oxide, fluoride or chloride, HSE06 missed the measured gap by 0.3 eV on average, either way.", "Coordinates of k are in the reciprocal axes of the conventional cell.", "The remaining notes are on the crystal's structure and ground state.", "In our tests on compounds of Rh, Ir, Pd, Pt or Au with oxygen or a halogen, the gap in r²SCAN was typically 30 to 50% narrower than HSE06's, which may itself be too wide.", "With spin–orbit coupling a gap in r²SCAN is usually too narrow, so it needn't be nearer the real one than the gap without."], "caution": "Some of these results are doubtful; see the notes after them.", "structure": {"cell": {"a": 6.714, "c": 8.211}, "sites": [["Rb", "4d", 0, 0.5, 0.25], ["Pt", "2a", 0, 0, 0], ["Cl", "4e", 0, 0, 0.2814], ["F", "8h", 0.206, 0.206, 0]], "relaxed_in": "r²SCAN", "starting_structure": "a calculated one, made by putting other elements into a structure from the Materials Project or the Crystallography Open Database and relaxing it with the learned potential PET-OMat"}, "values": {"refractive_index_at_long_wavelengths": 1.71, "electronic_permittivity": 2.93, "refractive_index_at_589_nm": 1.75, "refractive_index_at_589_nm_by_polarisation": {"across c": 1.66, "along c": 1.91}, "birefringence_at_long_wavelengths": 0.22, "birefringence_at_589_nm": 0.257, "abbe_number": 28, "onset_of_direct_absorption_at_1_per_μm_eV": 4.49, "onset_above_band_gap_eV": 1.0, "onset_of_direct_absorption_at_10_per_μm_eV": 5.17, "direct_absorption_at_589_nm_per_μm": 0, "efficiency_of_an_ideal_solar_cell_0.5_μm_thick_by_direct_absorption_percent": 0.0}, "ground_state": {"method": "r²SCAN", "program": "dft", "energy_above_hull_meV_per_atom": 27, "magnetic_order": "none"}, "notes_on_the_results": {"notes": ["Every transition is moved up by 1.23 eV, which makes the least direct gap 3.49 eV, as in HSE06. That is also its band gap.", "The transition across r²SCAN's least direct gap, at the zone-boundary point k = (0, 0, 1), is forbidden or nearly so: its Kane energy 2|p|²/m is under 0.01 eV. The first transition at that point whose mean Kane energy is 1 eV or more lies 1.69 eV higher.", "Direct absorption that is under 1 per μm, but can still matter in a thick piece, begins at the least direct gap of 3.49 eV.", "Some polarisation reaches 1 per μm at 4.39 eV, and at 4.62 eV all of them do, a spread of 0.23 eV. By axis, it is first reached at 4.39 eV across c and 4.62 eV along c.", "Up to 10 eV, the mean ε₂, smoothed by 0.1 eV, has peaks of 4.9 at 5.3 eV, 3.1 at 7.4 eV and 6.5 at 8.4 eV.", "Spin–orbit coupling, which is left out, narrows the least direct gap by 0.14 eV, and may move the onsets by as much."]}, "run_times": {"this_property": ["HSE06 single point with band energies (9 atoms, 75 k-points, bands at 4 k-points): 26 s on 16 vCPUs (Intel Xeon).", "r²SCAN single point with independent-particle optics (9 atoms, 5×5×5 k-mesh, 80 bands, k·p interpolation between the k-points): 30 s on 4 vCPUs (Intel Xeon).", "r²SCAN single point with independent-particle optics (9 atoms, 5×5×5 k-mesh, 1 k-point for the optics, 21 empty bands): 9 s on 4 vCPUs (Intel Xeon).", "Together these used 9.5 vCPU-minutes."]}}